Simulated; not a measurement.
{"formula": "Co2Sn3", "space_group": "R-3c", "property": "plasma frequency and Fermi velocity", "method": {"name": "r²SCAN", "program": "The DFT code and BoltzTraP2 26.3.1", "known_error": "In our tests on 28 metals, its plasma frequencies missed the measured ones by 13% in the median and were mostly too high, most of all in the magnets Fe and FeSn, at 1.7 and 2.6 times the measured."}, "notes": ["BoltzTraP2 interpolated the bands from 2496 irreducible k-points. The sums over the Fermi surface are at 300 K, without spin–orbit coupling. The plasma frequency is Drude's, unscreened. All electrons are taken to have one mean free path λ, which isn't calculated. Correlations that make electrons heavier are left out.", "These are the figures of the magnetic order that is given, and can change much with that order.", "The remaining notes are on the crystal's structure and ground state.", "r²SCAN puts the magnetic metals Cr, Fe and Co too low in energy beside many of their compounds, so one that has been made can seem unstable, most of all where that element is among its competing phases. r²SCAN puts grey tin, the reference for Sn, about 0.1 eV per atom too far below white tin, the metal (against the real difference in Mehl et al., arXiv:2010.07168). So a metal's formation energy can be about 0.1 eV too high for each Sn atom, as our fit to measured intermetallics also finds, with a wide scatter. That changes its energy above the hull only where elemental Sn is a competing phase.", "r²SCAN can give a metal moments that are too large, or that the real one lacks, and can choose the wrong order."], "caution": "The crystal's structure or ground state is in some doubt; see the notes after the results.", "values": {"plasma_frequency_eV": 3.76, "rms_fermi_velocity_1e5_m_per_s": 5.11, "resistivity_times_mean_free_path_1e-16_ohm_m2": 20.9, "lowest_plasma_frequency_eV": 2.9, "highest_plasma_frequency_eV": 4.13, "resistivity_times_mean_free_path_along_best_axis_1e-16_ohm_m2": 17.7, "resistivity_times_mean_free_path_along_worst_axis_1e-16_ohm_m2": 32.7, "spin_polarisation_of_current_percent": 84}, "structure": {"cell": {"a": 6.174, "c": 17.615}, "sites": [["Co", "12c", 0, 0, 0.1709], ["Sn", "18e", 0.3523, 0, 0.25]], "relaxed_in": "r²SCAN", "starting_structure": "a calculated one from the Open Quantum Materials Database"}, "ground_state": {"method": "r²SCAN", "program": "dft", "energy_above_hull_meV_per_atom": 152, "magnetic_order": "ferromagnetic"}, "notes_on_the_results": {"notes": ["The plasma frequency is 4.13 eV in the ab plane and 2.90 along c, with a root mean square of 3.76.", "The resistivity times λ is 17.7 × 10⁻¹⁶ Ω m² in the ab plane and 32.7 along c, with a harmonic mean of 20.9.", "The mean plasma frequency is 3.61 eV for the majority spin and 1.05 eV for the minority spin, which add in squares. In these sums the two spins have 0.22 and 0.18 states per eV and atom, with root-mean-square velocities of 6.60 and 2.14 × 10⁵ m/s. With one relaxation time, the current's spin polarisation is 84%, in favour of the majority spin.", "The remaining notes are on the crystal's structure and ground state.", "Another structure of this formula, one from Alexandria in space group C2/c, lies 13 meV per atom below the crystal."]}, "run_times": {"this_property": ["r²SCAN single point with band energies, 13 runs (10 atoms, 8×8×8 k-mesh, spin-polarised): from 20 s (bands at 49 k-points) to 48 s (bands at 320 k-points) on 16 vCPUs (AMD EPYC), summing to 8.1 min.", "BoltzTraP2, band interpolation and Boltzmann transport, 5 runs (10 atoms, 12 bands): from 16 s (49 irreducible k-points) to 60 s (2,496 irreducible k-points) on 4 vCPUs (AMD EPYC), summing to 2.1 min.", "Together these used 2.3 vCPU-hours."]}}